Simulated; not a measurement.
{"formula": "ZnP2O6", "space_group": "C2/c", "property": "band gap", "method": {"name": "HSE06, without phonons or spin–orbit coupling, but for the values that name the coupling", "program": "dft"}, "notes": ["HSE06's band edges were sought on its k-mesh, at points where the ground state's bands lie at or near their edges, and where its own levels pointed to a narrower gap. So a place that symmetry doesn't fix is usually taken from those bands, and is only rough.", "Coordinates of k are in the reciprocal axes of the conventional cell."], "caution": "The crystal's structure or ground state is in some doubt; see the notes after the results.", "structure": {"cell": {"a": 9.752, "b": 8.875, "c": 4.982, "beta": 108.44}, "sites": [["Zn", "4e", 0, 0.1171, 0.25], ["P", "8f", 0.2132, 0.4102, 0.2411], ["O", "8f", 0.1496, 0.2571, 0.1912], ["O", "8f", 0.125, 0.0733, 0.6577], ["O", "8f", 0.148, 0.494, 0.4585]], "relaxed_in": "r²SCAN", "starting_structure": "a calculated one from the Alexandria database"}, "values": {"band_gap_eV": 7.08, "gap_type": "indirect", "valence_top_at": "near k = (0.63, 0, −0.05)", "conduction_bottom_at": "Γ", "least_direct_gap_eV": 7.13, "least_direct_gap_at": "Γ", "band_gap_with_spin_orbit_eV": 7.08}, "ground_state": {"method": "r²SCAN", "program": "dft", "energy_above_hull_meV_per_atom": 0, "band_gap_eV": 5.71, "magnetic_order": "none"}, "notes_on_the_results": {"notes": ["Spin–orbit coupling doesn't change the gap in r²SCAN on this structure, and so is taken not to change HSE06's.", "The remaining notes are on the crystal's structure and ground state.", "The crystal's relaxation moved far from the starting structure."], "on_the_method": {"known_error": "In our tests on 19 crystals other than halides to which it gave over 6 eV, HSE06 missed the measured gap, mostly an edge of absorption, by 0.65 eV on average, and was usually too narrow."}}, "run_times": {"this_property": ["HSE06 single point with band energies (18 atoms, 30 k-points, bands at 6 k-points): 18 s on 16 vCPUs (AMD EPYC).", "r²SCAN+SOC single point with band energies (18 atoms, 48 k-points, with a search for the band edges over many further k-points): 15 s on 16 vCPUs (AMD EPYC).", "Together these used 8.8 vCPU-minutes.", "Of these, the runs added for a study of the band edges with spin–orbit coupling (methods run: r²SCAN+SOC) used 4.0 vCPU-minutes.", "A calculation may also rest on runs that weren't added for it."]}}